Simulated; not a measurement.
{"material": "amorphous SiO₂/largely crystalline HfO₂ with an oxide layer of 50% Ca and 50% Po", "family": "dipole layers between amorphous silica and largely crystalline hafnia", "design": {"dopant": "Ca", "codopant": "Po", "share": 50}, "added_cations_1e14_per_cm2": {"Ca": 3.63, "Po": 3.63}, "method": "Learned potentials made this structure. NEP89 quenched the two films, and PET-MAD relaxed them, and then, with every mass set to 25 u, melted the middle of the stack at 5000 K, held it at 3200 K for 4.5 ps, cooled it to 1400 K in 9 ps and then to 100 K, and relaxed it. r²SCAN at 500 eV (PAW, Γ point, dipole correction) then relaxed it for up to 12 steps, towards 0.12 eV/Å. Atoms tagged 0 stayed where the potentials put them, and those tagged 2 moved as one body. The undoped stacks' and crystalline oxides' values were calculated beforehand in the DFT code, with the same PAW files. A threshold shift is the vacuum step of a blank, which is the same stack with a layer of HfO₂, less this stack's.", "check_against_measurements": "This method missed its check: for six elements, differences between mean shifts were 0.32 V off, where 0.25 was allowed and predicting no change gives 0.44. That supports a large change's direction, and not its size. The other quantities are unchecked. No measured shift was compared for Ca. No measured shift was compared for Po.", "limits": "There is no silicon channel, gate metal or fixed charge, and the layer was put at the interface by hand. The potentials have no explicit long-range electrostatics. PET-MAD's energies favour large dipoles more than r²SCAN's do, so it probably exaggerates differences between layers. The slab's free faces can set its gap. The melt's height is fixed by an assumed volume for each oxide, which the added thickness mostly repeats.", "note": "This is one small glass. Its step scatters from glass to glass by 0.6 to 1.2 V, depending on the layer, so only the mean of many is a prediction. A state's shares are as the DFT code divides it among the atoms, and another division would give other shares.", "zero_of_the_shifts": "The blank only adds HfO₂ to HfO₂, which should shift nothing, yet its vacuum step lies 0.26 ± 0.05 V from that of the stack with no layer, for an unknown cause. So the zero of these shifts is unsure by about that much, and those from the blank were mostly more negative than the measured ones.", "threshold_shift_of_all_cells_V": {"mean": -0.968, "standard_error": 0.074, "cells": 127, "mean_from_the_stack_with_no_layer": -0.707}, "r2SCAN": {"vacuum_step_hafnia_less_silica_eV": -1.286, "slab_gap_eV": 3.389, "highest_filled_state_shares": {"Si": 0.0, "O": 0.94, "Hf": 0.06, "Po": 0.0, "Ca": 0.0}, "lowest_empty_state_shares": {"Si": 0.04, "O": 0.46, "Hf": 0.01, "Po": 0.49, "Ca": 0.01}, "threshold_shift_V": -1.115, "largest_force_left_eV_per_angstrom": 0.11, "dopants": {"Ca": {"effective_coordination_number": 4.36, "oxygen_bond_angstrom": 2.317, "share_of_its_oxygens_on_Si": 0.69, "share_of_its_oxygens_on_Hf": 0.38}, "Po": {"effective_coordination_number": 3.5, "oxygen_bond_angstrom": 2.07, "share_of_its_oxygens_on_Si": 0.46, "share_of_its_oxygens_on_Hf": 0.38}}, "Si_O_Si_bridges": 39, "oxygens_on_one_Si": 18, "O_O_bonds": 0}, "structure_from_the_learned_potentials": {"cell_angstrom": [10.5, 10.5, 29.0], "elements": "Si O O O O O Si Si Si O O Si O O O O Si O Si O O Si Si O O O Si O O Si O O Si Si O Si O Si O O Si Si Si O O O O O Si O O O O O O O O O Si O O O Si O Si O Si O O O Si O Hf Hf Hf O O O O O O O O O O O O Hf Hf Hf O O Hf Hf Hf O Hf Hf O Hf Hf O O O O O Hf O O O Hf Hf O Hf O O O Hf O Hf O O O O O O O O Hf O O O O O O Hf Hf Hf O Hf O O O O O Po O O Po O O Ca O Ca O O O O Ca Ca Po O Po O", "tags": "11100010111010010101100000010100011110001100100101010010101101101001010122221122211221111112112221212121112211112111221221111222221221212221112211111111111111111111", "positions_angstrom": [[9.783, 6.23, 10.888], [9.148, 5.286, 9.746], [5.109, 9.478, 10.028], [1.648, 9.165, 5.527], [3.771, 7.743, 5.149], [7.476, 1.032, 5.79], [3.03, 3.043, 11.905], [8.667, 5.42, 8.204], [2.698, 6.901, 14.487], [1.735, 2.163, 11.397], [6.416, 4.01, 10.527], [5.131, 8.196, 5.936], [0.022, 0.387, 12.691], [7.151, 5.95, 8.084], [3.136, 3.356, 7.093], [9.485, 7.859, 10.831], [9.757, 3.975, 6.181], [9.256, 5.752, 12.335], [4.71, 3.02, 7.065], [9.446, 9.608, 19.94], [1.911, 4.516, 9.114], [0.182, 9.459, 6.143], [2.316, 7.725, 5.846], [6.136, 0.165, 7.813], [9.752, 8.157, 5.806], [8.655, 4.036, 7.37], [6.038, 0.501, 6.253], [1.941, 9.926, 11.416], [9.465, 2.635, 5.376], [2.269, 5.587, 10.267], [4.958, 1.707, 6.127], [1.26, 6.576, 5.426], [10.224, 6.617, 5.991], [2.427, 7.716, 17.273], [2.961, 4.661, 11.427], [5.614, 2.649, 10.127], [10.058, 4.123, 16.08], [5.891, 5.716, 7.095], [1.317, 1.88, 8.394], [0.708, 3.971, 6.898], [6.281, 10.34, 9.408], [6.426, 8.998, 13.369], [0.189, 0.71, 8.553], [9.818, 6.382, 7.563], [0.978, 1.313, 14.953], [0.458, 9.828, 7.719], [9.933, 0.17, 5.428], [6.5, 1.297, 10.178], [9.016, 1.282, 6.144], [0.906, 6.254, 10.84], [6.062, 6.858, 5.921], [10.469, 0.59, 10.133], [9.345, 1.273, 7.764], [4.539, 5.926, 7.986], [3.234, 6.896, 9.819], [2.402, 7.455, 7.456], [2.425, 8.032, 15.683], [9.585, 5.311, 5.253], [1.008, 0.703, 11.399], [4.349, 2.455, 11.147], [4.741, 8.423, 7.507], [7.117, 7.059, 10.562], [10.144, 0.594, 14.268], [5.104, 2.772, 8.609], [7.928, 8.451, 10.842], [5.697, 9.625, 5.43], [1.774, 3.389, 7.963], [7.904, 3.877, 17.52], [5.662, 4.224, 6.495], [7.704, 9.091, 12.314], [3.788, 7.325, 8.263], [7.712, 9.518, 9.661], [4.452, 4.529, 23.411], [7.952, 9.781, 23.429], [6.201, 1.864, 22.314], [7.952, 0.749, 22.036], [9.88, 9.584, 14.885], [5.385, 10.213, 13.268], [6.203, 8.487, 23.798], [4.452, 3.276, 21.826], [7.955, 8.53, 21.843], [5.304, 10.204, 18.902], [2.786, 2.201, 20.252], [6.199, 5.676, 23.843], [6.198, 0.43, 23.85], [6.982, 8.751, 14.875], [7.793, 3.996, 14.688], [1.067, 6.122, 19.437], [4.412, 8.654, 19.656], [4.111, 3.749, 19.837], [3.771, 0.886, 16.458], [4.452, 0.748, 22.029], [9.116, 5.566, 17.246], [8.906, 0.683, 18.87], [4.451, 9.783, 23.426], [0.951, 0.75, 22.029], [0.951, 4.53, 23.416], [7.853, 3.878, 19.58], [4.454, 8.528, 21.842], [5.469, 1.255, 17.769], [7.95, 4.528, 23.414], [9.53, 2.279, 20.127], [2.701, 0.433, 23.847], [8.875, 1.579, 14.306], [7.181, 1.819, 19.0], [4.566, 2.899, 18.191], [2.703, 7.119, 22.323], [9.698, 3.237, 23.789], [8.115, 6.626, 15.872], [3.91, 7.802, 17.9], [8.255, 2.515, 16.044], [1.126, 9.417, 19.918], [9.704, 8.489, 23.799], [8.206, 7.936, 19.45], [10.277, 4.549, 18.998], [3.952, 5.989, 14.817], [7.952, 6.004, 22.031], [9.701, 1.867, 22.318], [6.232, 7.678, 20.135], [9.703, 7.12, 22.324], [2.703, 5.677, 23.844], [2.929, 9.955, 20.177], [0.685, 0.768, 19.036], [9.967, 7.142, 20.265], [0.092, 3.63, 13.348], [2.703, 3.237, 23.781], [0.947, 3.277, 21.832], [9.702, 0.432, 23.851], [2.702, 1.866, 22.312], [7.951, 3.277, 21.829], [2.515, 7.345, 20.225], [9.701, 5.677, 23.844], [0.953, 6.002, 22.03], [9.4, 1.166, 17.023], [0.952, 8.527, 21.842], [8.561, 8.595, 16.176], [0.951, 9.784, 23.425], [6.202, 7.119, 22.322], [6.2, 3.235, 23.783], [0.991, 2.858, 19.487], [1.617, 2.679, 17.511], [9.53, 7.527, 17.698], [4.453, 6.002, 22.025], [2.702, 8.489, 23.796], [2.321, 4.606, 19.716], [1.734, 0.758, 16.903], [1.272, 5.997, 14.48], [3.214, 2.93, 13.486], [8.546, 3.842, 12.853], [6.479, 1.61, 16.054], [6.043, 4.268, 20.067], [4.752, 1.475, 14.446], [2.608, 7.73, 13.11], [6.12, 6.245, 14.848], [5.614, 7.63, 12.888], [7.852, 9.421, 17.888], [6.686, 5.135, 12.915], [8.003, 5.888, 18.976], [0.607, 8.465, 12.649], [3.913, 9.096, 11.806], [1.27, 3.994, 14.95], [1.465, 8.82, 18.031], [5.686, 5.892, 11.399], [1.653, 6.302, 17.558]]}, "structure_after_r2SCAN": {"cell_angstrom": [10.5, 10.5, 29.0], "elements": "Si O O O O O Si Si Si O O Si O O O O Si O Si O O Si Si O O O Si O O Si O O Si Si O Si O Si O O Si Si Si O O O O O Si O O O O O O O O O Si O O O Si O Si O Si O O O Si O Hf Hf Hf O O O O O O O O O O O O Hf Hf Hf O O Hf Hf Hf O Hf Hf O Hf Hf O O O O O Hf O O O Hf Hf O Hf O O O Hf O Hf O O O O O O O O Hf O O O O O O Hf Hf Hf O Hf O O O O O Po O O Po O O Ca O Ca O O O O Ca Ca Po O Po O", "tags": "11100010111010010101100000010100011110001100100101010010101101101001010122221122211221111112112221212121112211112111221221111222221221212221112211111111111111111111", "positions_angstrom": [[9.81, 6.249, 10.877], [9.162, 5.292, 9.748], [5.166, 9.472, 10.033], [1.648, 9.165, 5.527], [3.771, 7.743, 5.149], [7.476, 1.032, 5.79], [3.079, 3.04, 11.894], [8.667, 5.42, 8.204], [2.786, 6.924, 14.459], [1.784, 2.17, 11.376], [6.41, 4.048, 10.494], [5.131, 8.196, 5.936], [0.108, 0.403, 12.694], [7.151, 5.95, 8.084], [3.136, 3.356, 7.093], [9.526, 7.875, 10.807], [9.757, 3.975, 6.181], [9.307, 5.798, 12.344], [4.71, 3.02, 7.065], [9.597, 9.676, 19.927], [1.92, 4.509, 9.119], [0.182, 9.459, 6.143], [2.316, 7.725, 5.846], [6.136, 0.165, 7.813], [9.752, 8.157, 5.806], [8.655, 4.036, 7.37], [6.038, 0.501, 6.253], [1.998, 9.93, 11.393], [9.465, 2.635, 5.376], [2.295, 5.58, 10.266], [4.958, 1.707, 6.127], [1.26, 6.576, 5.426], [10.224, 6.617, 5.991], [2.589, 7.776, 17.244], [3.011, 4.658, 11.413], [5.647, 2.665, 10.114], [10.212, 4.186, 16.078], [5.891, 5.716, 7.095], [1.317, 1.88, 8.394], [0.708, 3.971, 6.898], [6.32, 10.352, 9.403], [6.494, 9.019, 13.372], [0.189, 0.71, 8.553], [9.818, 6.382, 7.563], [1.108, 1.315, 14.956], [0.458, 9.828, 7.719], [9.933, 0.17, 5.428], [6.543, 1.316, 10.16], [9.016, 1.282, 6.144], [0.936, 6.243, 10.842], [6.062, 6.858, 5.921], [10.501, 0.58, 10.137], [9.345, 1.273, 7.764], [4.539, 5.926, 7.986], [3.249, 6.892, 9.818], [2.402, 7.455, 7.456], [2.603, 8.073, 15.648], [9.585, 5.311, 5.253], [1.064, 0.707, 11.384], [4.394, 2.444, 11.142], [4.741, 8.423, 7.507], [7.159, 7.063, 10.572], [10.264, 0.64, 14.278], [5.104, 2.772, 8.609], [7.964, 8.464, 10.824], [5.697, 9.625, 5.43], [1.774, 3.389, 7.963], [8.045, 3.964, 17.506], [5.662, 4.224, 6.495], [7.754, 9.11, 12.295], [3.788, 7.325, 8.263], [7.751, 9.527, 9.637], [4.624, 4.578, 23.384], [8.124, 9.831, 23.402], [6.373, 1.914, 22.288], [8.124, 0.799, 22.01], [9.968, 9.631, 14.883], [5.454, 10.235, 13.261], [6.375, 8.537, 23.772], [4.625, 3.326, 21.8], [8.127, 8.58, 21.817], [5.441, 10.266, 18.886], [2.959, 2.254, 20.214], [6.371, 5.726, 23.817], [6.37, 0.48, 23.824], [7.075, 8.809, 14.868], [7.945, 4.083, 14.696], [1.231, 6.165, 19.429], [4.569, 8.712, 19.641], [4.281, 3.809, 19.816], [3.904, 0.924, 16.465], [4.624, 0.798, 22.002], [9.258, 5.643, 17.236], [9.069, 0.743, 18.85], [4.623, 9.833, 23.399], [1.123, 0.8, 22.003], [1.123, 4.58, 23.39], [8.022, 3.941, 19.576], [4.626, 8.578, 21.816], [5.616, 1.309, 17.739], [8.122, 4.578, 23.388], [9.702, 2.328, 20.094], [2.873, 0.483, 23.82], [9.019, 1.665, 14.299], [7.346, 1.875, 18.96], [4.737, 2.962, 18.168], [2.875, 7.168, 22.297], [9.87, 3.286, 23.763], [8.196, 6.682, 15.887], [4.072, 7.845, 17.876], [8.383, 2.583, 16.055], [1.278, 9.458, 19.9], [9.876, 8.539, 23.773], [8.356, 8.005, 19.442], [10.436, 4.606, 18.99], [4.01, 5.953, 14.75], [8.124, 6.054, 22.004], [9.873, 1.917, 22.292], [6.396, 7.743, 20.106], [9.875, 7.17, 22.298], [2.875, 5.727, 23.817], [3.074, 9.998, 20.163], [0.849, 0.814, 18.993], [10.151, 7.224, 20.23], [0.232, 3.701, 13.345], [2.875, 3.287, 23.755], [1.119, 3.326, 21.806], [9.875, 0.482, 23.824], [2.874, 1.916, 22.286], [8.123, 3.327, 21.802], [2.673, 7.401, 20.19], [9.873, 5.727, 23.818], [1.125, 6.051, 22.004], [9.544, 1.235, 16.998], [1.124, 8.577, 21.816], [8.649, 8.647, 16.173], [1.124, 9.833, 23.398], [6.374, 7.169, 22.296], [6.372, 3.285, 23.757], [1.163, 2.912, 19.456], [1.767, 2.736, 17.475], [9.682, 7.608, 17.655], [4.625, 6.052, 21.999], [2.874, 8.539, 23.77], [2.491, 4.657, 19.68], [1.868, 0.807, 16.906], [1.342, 6.06, 14.515], [3.276, 2.935, 13.472], [8.706, 3.879, 12.888], [6.606, 1.683, 16.012], [6.217, 4.322, 20.052], [4.839, 1.502, 14.44], [2.676, 7.731, 13.071], [6.209, 6.243, 14.846], [5.682, 7.645, 12.918], [7.977, 9.487, 17.883], [6.723, 5.104, 12.905], [8.181, 5.959, 18.978], [0.664, 8.478, 12.64], [3.984, 9.126, 11.823], [1.4, 4.068, 14.956], [1.65, 8.915, 17.975], [5.748, 5.9, 11.424], [1.792, 6.374, 17.539]]}, "run_times": ["melt and quench of 2 cells with the learned potential PET-MAD, 64 runs (164 atoms): 1,978 to 8,835 s each on 4 vCPUs (AMD EPYC, Intel Xeon).", "r²SCAN relaxation, 127 runs (164 atoms): 495 to 2,556 s each on 16 vCPUs (AMD EPYC, Intel Xeon).", "HSE06 single point, 4 runs (164 atoms): 1,406 to 2,789 s each on 16 vCPUs (Intel Xeon)."]}